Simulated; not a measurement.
{"formula": "CsCoVF6", "space_group": "P-1", "property": "Bader charges", "method": {"name": "r²SCAN+U (U = 2.3 eV on Co and 1 eV on V), with Bader's analysis of the density", "program": "our DFT code", "known_error": "In our tests on over 100 crystals, our DFT code's and VASP's mean charges of an element differed by 0.01 e in the median, and by about 0.3 e at most, in perchlorates, where our DFT code's match a calculation with all the electrons."}, "notes": ["A Bader charge is not an oxidation state: in a salt it's usually smaller, and in an alloy it also counts how the atoms share the space.", "Our own script averages the atoms' charges, and gives any maximum of the density on a bond between two like atoms of a non-metal or metalloid to those atoms.", "The remaining notes are on the crystal's structure and ground state.", "The crystal's structure is within 0.1 Å of space group C2/m.", "In our tests on five chlorides and bromides, the gap in r²SCAN with a U was up to 1.5 eV too narrow. We have tested no fluoride, whose gap may be several eV too narrow.", "r²SCAN+U can choose the wrong magnetic order, or give one to a crystal that really has none.", "With a U, an order of the d orbitals can distort a crystal far more than it really does."], "caution": "The crystal's structure or ground state is in some doubt; see the notes after the results.", "structure": {"cell": {"a": 7.337, "b": 7.37, "c": 7.373, "alpha": 61, "beta": 60.37, "gamma": 60.49}, "sites": [["Cs", "2i", 0.3744, 0.371, 0.375], ["Co", "1a", 0, 0, 0], ["Co", "1d", 0.5, 0, 0], ["V", "1b", 0, 0, 0.5], ["V", "1c", 0, 0.5, 0], ["F", "2i", 0.0547, 0.0832, 0.6724], ["F", "2i", 0.0586, 0.6714, 0.081], ["F", "2i", 0.0748, 0.6851, 0.6849], ["F", "2i", 0.3089, 0.3266, 0.9324], ["F", "2i", 0.3094, 0.9348, 0.3275], ["F", "2i", 0.3239, 0.9278, 0.9229]], "relaxed_in": "r²SCAN+U (U = 2.3 eV on Co and 1 eV on V)", "starting_structure": "a calculated one from the Alexandria database"}, "values": {"mean_charges_e": {"Cs": 0.95, "Co": 1.56, "V": 2.13, "F": -0.77}, "mean_basin_volumes_Å3": {"Cs": 38.3, "Co": 9.1, "V": 7.7, "F": 14.6}}, "ground_state": {"method": "r²SCAN+U", "program": "our DFT code", "energy_above_hull_meV_per_atom": 0, "magnetic_order": "ferrimagnetic", "kind_of_order_is_decided_in_this_method": false}, "notes_on_the_results": {"notes": ["The remaining notes are on the crystal's structure and ground state.", "The crystal's relaxation began in space group Imma with 18 atoms in the primitive cell, and didn't keep that symmetry.", "The magnetic order is undecided, since the lowest states are too close to rank with confidence. Its opposed Co and V moments are equal, as in an antiferromagnet, and it counts as ferrimagnetic only because no symmetry relates their sites."]}, "run_times": {"this_property": ["Our DFT code, r²SCAN+U single point with Bader charges (18 atoms, 180 k-points, spin-polarised): 51 s on 16 vCPUs (AMD EPYC)."]}}